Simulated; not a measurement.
{"formula": "SrPt3O6", "space_group": "Cmmm", "property": "refractive index and optical absorption", "method": {"name": "r²SCAN by independent particles, moved to HSE06's gap, without excitons, local fields, phonons or spin–orbit coupling", "program": "dft"}, "notes": ["Optical spectrum by independent particles, in the DFT code with r²SCAN, without excitons, local fields, phonons or spin–orbit coupling. Every transition is moved up by 0.83 eV, which makes the least direct gap 0.95 eV, as in HSE06. That is also its band gap.", "Coordinates of k are in the reciprocal axes of the conventional cell."], "caution": "Some of these results are doubtful; see the notes after them.", "values": {"refractive_index_at_589_nm": null, "onset_of_direct_absorption_at_1_per_μm_eV": null}, "structure": {"cell": {"a": 7.333, "b": 10.387, "c": 3.245}, "sites": [["Sr", "2a", 0, 0, 0], ["Pt", "2b", 0.5, 0, 0], ["Pt", "4f", 0.25, 0.25, 0.5], ["O", "4j", 0, 0.1721, 0.5], ["O", "8p", 0.2008, 0.3679, 0]], "relaxed_in": "r²SCAN", "starting_structure": "a calculated one, made by putting other elements into a structure from the Materials Project or the Crystallography Open Database and relaxing it with the learned potential PET-OMat"}, "ground_state": {"method": "r²SCAN", "program": "dft", "energy_above_hull_meV_per_atom": 27, "magnetic_order": "none"}, "notes_on_the_results": {"notes": ["The unshifted direct gap is under 0.15 eV. The dipoles grow as one over that gap, and a shift doesn't shrink them, so the absorption near the edge can be far too high. So none of the figures in these notes is given as a value.", "The transition across r²SCAN's least direct gap, at the zone-boundary point k = (0, 1, 0.5), is forbidden or nearly so: its Kane energy 2|p|²/m is under 0.01 eV. No transition at that point up to 3.0 eV higher has a mean Kane energy of 1 eV.", "Averaged over polarisations, absorption reaches 1 per μm (10⁴ cm⁻¹) at 1.30 eV, which is 0.35 eV above the band gap of 0.95 eV, and 10 per μm at 1.59 eV. At 589 nm (2.10 eV) it is 22 per μm. Direct absorption that is under 1 per μm, but can still matter in a thick piece, begins at the least direct gap of 0.95 eV.", "Some polarisation reaches 1 per μm at 1.27 eV, and at 1.59 eV all of them do, a spread of 0.32 eV. By axis, it is first reached at 1.52 eV along a, 1.59 eV along b and 1.27 eV along c.", "Up to 8 eV, the mean ε₂, smoothed by 0.1 eV, has peaks of 6.3 at 2.1 eV, 9.3 at 3.4 eV, 9.4 at 4.1 eV and 6.9 at 6.7 eV.", "With the ions held, the mean permittivity is 9.57 in the static limit, for a long-wave index of 3.09 and a birefringence of 0.405. At 589 nm the mean refractive index is 3.48 (3.27 along a, 3.60 along b and 3.68 along c), with a birefringence of 0.410. That photon's energy lies above the direct gap, so the index there is the real part of a complex one, and can change fast with the wavelength. The mean index doesn't rise from 656 nm to 486, where it is 3.36 and 2.90, so it has no Abbe number.", "Sunlight (AM1.5G) offers 51.1 mA/cm² above the band gap of 0.95 eV, of which a film 500 nm thick on a mirror, with no reflection at its front, absorbs 39.7. With only the radiative loss of a perfect absorber with that gap, the film's efficiency would be 23.9%.", "The shift exceeds the gap that it corrects, so the strength of the absorption near the edge is uncertain. If p, d or f levels of Pt form a band edge, spin–orbit coupling mixes them, which can brighten a weak or forbidden transition, though not one that parity forbids, and can shrink the spread between polarisations.", "The remaining notes are on the crystal's structure and ground state.", "In r²SCAN, a gap as narrow as this crystal's is often half the real one, or less."], "on_the_method": {"known_error": "Our tests don't cover a spectrum that fails its checks."}}, "run_times": {"this_property": ["HSE06 single point with band energies, 2 runs (10 atoms, 150 k-points, bands at 4 k-points): 17 to 20 s each on 16 vCPUs.", "HSE06 single point (10 atoms, 150 k-points): 14 s on 16 vCPUs (AMD EPYC).", "r²SCAN single point with independent-particle optics (10 atoms, 288 k-points, 72-point k-mesh for the optics, 99 bands, k·p interpolation between the k-points): 68 s on 4 vCPUs (AMD EPYC).", "r²SCAN single point with independent-particle optics (10 atoms, 288 k-points, 1 k-point for the optics, 33 empty bands): 18 s on 4 vCPUs (AMD EPYC).", "Together these used 19 vCPU-minutes."]}}